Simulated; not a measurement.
{"material": "amorphous SiO₂/largely crystalline HfO₂ with an oxide layer of 75% Zr and 25% Nd", "family": "dipole layers between amorphous silica and largely crystalline hafnia", "design": {"dopant": "Zr", "codopant": "Nd", "share": 25}, "added_cations_1e14_per_cm2": {"Nd": 1.81, "Zr": 5.44}, "method": "Learned potentials made this structure. NEP89 quenched the two films, and PET-MAD relaxed them, and then, with every mass set to 25 u, melted the middle of the stack at 5000 K, held it at 3200 K for 4.5 ps, cooled it to 1400 K in 9 ps and then to 100 K, and relaxed it. r²SCAN in our DFT code at 500 eV (PAW, Γ point, dipole correction) then relaxed it for up to 12 steps, towards 0.12 eV/Å. Atoms tagged 0 stayed where the potentials put them, and those tagged 2 moved as one body. The undoped stacks' and crystalline oxides' values were calculated beforehand in our DFT code, with the same PAW files. A threshold shift is the vacuum step of a blank, which is the same stack with a layer of HfO₂, less this stack's. The learned potential is poor for open 4f shells, so it melted La in place of Nd, and only the DFT relaxation tells the two apart. There Nd is trivalent, with its 4f electrons held in the core, so their levels are left out of the gap.", "check_against_measurements": "This method missed its check: for six elements, differences between mean shifts were 0.32 V off, where 0.25 was allowed and predicting no change gives 0.44. That supports a large change's direction, and not its size. The other quantities are unchecked. No measured shift was compared for Nd. No measured shift was compared for Zr.", "limits": "There is no silicon channel, gate metal or fixed charge, and the layer was put at the interface by hand. The potentials have no explicit long-range electrostatics. PET-MAD's energies favour large dipoles more than r²SCAN's do, so it probably exaggerates differences between layers. The slab's free faces can set its gap. The melt's height is fixed by an assumed volume for each oxide, which the added thickness mostly repeats.", "note": "This is one small glass. Its step scatters from glass to glass by 0.6 to 1.2 V, depending on the layer, so only the mean of many is a prediction. A state's shares are as our DFT code divides it among the atoms, and another division would give other shares.", "caution": "Some of these results are doubtful; see the notes after them.", "zero_of_the_shifts": "The blank only adds HfO₂ to HfO₂, which should shift nothing, yet its vacuum step lies 0.26 ± 0.05 V from that of the stack with no layer, for an unknown cause. So the zero of these shifts is unsure by about that much, and those from the blank were mostly more negative than the measured ones. This layer's mean shift is negative from the blank and positive from the stack with no layer, so the calculation doesn't show which way it moves a threshold.", "threshold_shift_of_all_cells_V": {"mean": -0.208, "standard_error": 0.073, "cells": 128, "mean_from_the_stack_with_no_layer": 0.056}, "r2SCAN": {"vacuum_step_hafnia_less_silica_eV": -1.691, "slab_gap_eV": 4.077, "highest_filled_state_shares": {"Si": 0.01, "O": 0.95, "Hf": 0.02, "Zr": 0.02, "Nd": 0.01}, "lowest_empty_state_shares": {"Si": 0.0, "O": 0.4, "Hf": 0.6, "Zr": 0.0, "Nd": 0.0}, "threshold_shift_V": -0.284, "largest_force_left_eV_per_angstrom": 0.354, "dopants": {"Nd": {"effective_coordination_number": 5.32, "oxygen_bond_angstrom": 2.436, "share_of_its_oxygens_on_Si": 0.33, "share_of_its_oxygens_on_Hf": 0.5}, "Zr": {"effective_coordination_number": 5.24, "oxygen_bond_angstrom": 2.081, "share_of_its_oxygens_on_Si": 0.56, "share_of_its_oxygens_on_Hf": 0.41}}, "Si_O_Si_bridges": 40, "oxygens_on_one_Si": 16, "O_O_bonds": 0}, "structure_from_the_learned_potentials": {"cell_angstrom": [10.5, 10.5, 29.0], "elements": "Si Si O O O Si O Si Si O O Si O O Si O O O O O O Si O O Si Si Si Si O O O Si O O O O Si O Si O O O O O Si O O O Si O O Si O Si O O Si O O O Si O Si O O O O O Si O Si O O O O Hf O Hf O Hf O O Hf O Hf Hf O O Hf O O O Hf O Hf O Hf O O O Hf O Hf O Hf Hf O Hf O O O O O O O O O O O O Hf O O O O Hf Hf O O Hf O O O Hf Hf Hf O Hf O O Hf O O O O O O Zr Zr Zr O O O O Nd Nd Zr Zr O O O O O O Zr O O", "tags": "01101100010001111011011010111101100111011111110010010011101000001100010021211111222212222112121221111122111221211121212122121212122221222111221111111111111111111111111", "positions_angstrom": [[5.265, 9.789, 6.1], [7.657, 5.708, 9.242], [0.557, 4.422, 11.371], [4.364, 3.748, 6.505], [6.125, 3.487, 10.863], [2.341, 8.566, 13.421], [2.082, 4.79, 7.156], [4.171, 7.804, 8.114], [0.012, 1.104, 6.827], [9.182, 8.311, 9.643], [4.382, 6.175, 7.833], [0.307, 8.926, 5.836], [2.952, 1.602, 7.31], [1.518, 0.383, 15.878], [10.186, 7.745, 15.019], [7.17, 1.171, 11.967], [5.028, 5.03, 12.621], [5.263, 8.869, 7.478], [9.213, 0.216, 10.666], [9.229, 9.04, 15.297], [6.665, 4.502, 8.626], [8.672, 9.211, 10.875], [1.791, 2.946, 9.024], [0.81, 10.486, 5.939], [0.129, 3.119, 12.291], [8.231, 9.89, 6.073], [3.796, 7.325, 15.868], [6.318, 4.859, 11.67], [2.333, 7.9, 11.956], [1.125, 1.874, 12.315], [0.596, 0.721, 8.325], [3.503, 4.547, 12.182], [9.219, 2.695, 11.613], [3.448, 6.298, 5.464], [4.139, 8.991, 5.174], [7.545, 4.966, 12.707], [6.266, 10.322, 12.081], [7.748, 2.092, 9.496], [2.056, 1.378, 8.643], [7.026, 9.24, 11.055], [8.973, 5.608, 10.268], [7.522, 7.962, 17.104], [6.638, 6.115, 10.562], [3.179, 5.61, 11.014], [0.065, 5.254, 10.067], [4.763, 0.15, 11.73], [1.498, 8.148, 5.045], [10.365, 4.466, 8.632], [8.344, 1.56, 10.931], [6.758, 9.815, 5.414], [2.825, 8.132, 7.255], [6.453, 3.056, 9.339], [8.307, 6.558, 7.925], [2.994, 7.885, 5.648], [3.6, 7.835, 9.652], [2.702, 0.662, 9.908], [2.536, 7.012, 10.605], [8.932, 0.849, 6.464], [2.585, 10.161, 13.34], [9.318, 9.075, 5.146], [3.603, 5.219, 6.725], [0.397, 2.699, 6.717], [4.455, 2.186, 7.112], [5.073, 0.924, 6.275], [3.531, 3.09, 11.525], [1.076, 6.556, 9.955], [5.297, 2.321, 8.511], [10.45, 8.149, 7.254], [1.056, 3.74, 7.826], [9.193, 8.422, 12.17], [9.045, 8.014, 8.084], [8.076, 9.159, 7.506], [2.097, 5.68, 23.896], [5.201, 7.915, 16.493], [9.093, 5.68, 23.892], [8.949, 8.642, 18.464], [5.656, 9.755, 20.304], [3.859, 5.41, 19.746], [9.67, 6.434, 14.05], [7.357, 0.865, 19.783], [9.086, 2.87, 23.952], [2.092, 0.429, 23.902], [0.344, 1.721, 23.53], [0.348, 0.468, 21.946], [9.119, 3.446, 18.434], [9.099, 9.558, 22.432], [9.098, 0.431, 23.903], [0.343, 3.194, 22.143], [3.845, 6.969, 23.528], [5.218, 10.497, 16.124], [5.618, 4.492, 20.345], [5.594, 8.119, 23.955], [7.16, 5.755, 19.826], [5.59, 0.429, 23.888], [1.863, 8.452, 18.528], [7.353, 0.462, 21.945], [2.096, 4.307, 22.424], [9.111, 4.774, 20.212], [2.103, 4.38, 20.334], [2.253, 1.635, 19.422], [5.986, 1.74, 16.896], [3.823, 9.338, 18.495], [9.09, 4.305, 22.426], [7.331, 5.716, 21.946], [0.56, 5.707, 19.857], [3.851, 0.363, 19.806], [0.122, 1.979, 17.932], [5.588, 4.309, 22.428], [2.097, 2.871, 23.952], [2.361, 6.855, 19.65], [2.095, 8.121, 23.954], [0.235, 9.787, 18.17], [1.953, 9.74, 20.25], [5.328, 1.427, 18.952], [7.349, 8.44, 22.143], [9.152, 1.962, 20.014], [5.59, 5.677, 23.906], [9.073, 9.907, 20.189], [3.833, 0.46, 21.94], [7.679, 4.998, 18.085], [5.596, 9.551, 22.425], [5.587, 2.87, 23.952], [10.461, 7.414, 19.036], [3.846, 8.436, 22.135], [7.321, 10.071, 18.278], [3.84, 1.72, 23.522], [2.091, 3.088, 17.978], [3.842, 3.184, 22.127], [7.633, 0.795, 15.828], [7.344, 6.969, 23.53], [0.348, 8.44, 22.133], [0.349, 5.717, 21.941], [7.337, 3.19, 22.133], [0.294, 0.703, 19.673], [0.348, 6.973, 23.524], [2.096, 9.557, 22.426], [3.849, 5.713, 21.944], [5.832, 8.544, 18.454], [3.57, 2.066, 16.721], [7.597, 7.678, 19.614], [7.34, 1.723, 23.524], [9.1, 8.119, 23.955], [3.573, 4.391, 18.111], [5.331, 6.693, 19.054], [5.695, 3.443, 15.868], [10.341, 3.545, 13.848], [4.194, 5.765, 15.641], [6.991, 9.363, 15.421], [3.327, 0.44, 15.241], [8.124, 6.87, 12.857], [6.428, 9.753, 13.588], [1.718, 3.778, 16.02], [0.48, 4.513, 18.27], [3.557, 8.127, 14.453], [6.601, 5.723, 16.09], [9.996, 1.24, 15.618], [3.031, 1.22, 11.824], [3.665, 3.712, 15.224], [10.458, 6.753, 16.276], [0.999, 8.242, 14.235], [2.716, 4.589, 13.592], [7.074, 7.331, 14.415], [7.513, 2.239, 18.172], [3.663, 1.994, 14.073], [0.059, 4.802, 15.425], [2.561, 7.633, 16.85], [9.234, 3.698, 16.313]]}, "structure_after_r2SCAN": {"cell_angstrom": [10.5, 10.5, 29.0], "elements": "Si Si O O O Si O Si Si O O Si O O Si O O O O O O Si O O Si Si Si Si O O O Si O O O O Si O Si O O O O O Si O O O Si O O Si O Si O O Si O O O Si O Si O O O O O Si O Si O O O O Hf O Hf O Hf O O Hf O Hf Hf O O Hf O O O Hf O Hf O Hf O O O Hf O Hf O Hf Hf O Hf O O O O O O O O O O O O Hf O O O O Hf Hf O O Hf O O O Hf Hf Hf O Hf O O Hf O O O O O O Zr Zr Zr O O O O Nd Nd Zr Zr O O O O O O Zr O O", "tags": "01101100010001111011011010111101100111011111110010010011101000001100010021211111222212222112121221111122111221211121212122121212122221222111221111111111111111111111111", "positions_angstrom": [[5.265, 9.789, 6.1], [7.686, 5.685, 9.24], [0.688, 4.552, 11.324], [4.364, 3.748, 6.505], [6.203, 3.442, 10.871], [2.34, 8.589, 13.169], [2.082, 4.79, 7.156], [4.171, 7.804, 8.114], [0.012, 1.104, 6.827], [9.242, 8.298, 9.635], [4.382, 6.175, 7.833], [0.307, 8.926, 5.836], [2.952, 1.602, 7.31], [1.482, 0.436, 15.482], [10.237, 7.806, 14.83], [7.469, 1.223, 11.95], [5.043, 4.968, 12.613], [5.263, 8.869, 7.478], [9.395, 0.289, 10.512], [9.224, 9.033, 15.192], [6.665, 4.502, 8.626], [8.742, 9.335, 10.763], [1.781, 2.944, 9.024], [0.81, 10.486, 5.939], [0.229, 3.191, 12.145], [8.231, 9.89, 6.073], [3.951, 7.201, 15.369], [6.361, 4.782, 11.735], [2.0, 8.095, 11.678], [1.167, 1.906, 12.227], [0.596, 0.721, 8.325], [3.475, 4.665, 12.155], [9.383, 2.839, 11.301], [3.448, 6.298, 5.464], [4.139, 8.991, 5.174], [7.554, 4.875, 12.823], [6.386, 10.495, 11.866], [7.774, 2.082, 9.392], [2.056, 1.378, 8.643], [7.107, 9.478, 10.759], [9.041, 5.668, 10.272], [7.51, 7.528, 16.534], [6.75, 6.06, 10.643], [3.229, 5.842, 11.093], [0.136, 5.302, 10.0], [4.978, 0.562, 11.448], [1.498, 8.148, 5.045], [10.365, 4.466, 8.632], [8.51, 1.622, 10.78], [6.758, 9.815, 5.414], [2.825, 8.132, 7.255], [6.466, 3.037, 9.326], [8.307, 6.558, 7.925], [2.994, 7.885, 5.648], [3.642, 7.922, 9.635], [2.721, 0.655, 9.883], [2.498, 7.12, 10.493], [8.932, 0.849, 6.464], [2.802, 10.136, 13.112], [9.318, 9.075, 5.146], [3.603, 5.219, 6.725], [0.397, 2.699, 6.717], [4.455, 2.186, 7.112], [5.073, 0.924, 6.275], [3.446, 3.271, 11.365], [1.142, 6.558, 9.738], [5.297, 2.321, 8.511], [10.45, 8.149, 7.254], [1.056, 3.74, 7.826], [9.154, 8.586, 12.128], [9.045, 8.014, 8.084], [8.076, 9.159, 7.506], [2.148, 5.355, 23.332], [5.239, 8.027, 15.931], [9.144, 5.355, 23.329], [9.066, 8.291, 17.714], [5.732, 9.43, 19.746], [3.918, 5.154, 19.154], [9.804, 6.448, 13.918], [7.475, 0.496, 19.24], [9.137, 2.545, 23.388], [2.142, 0.104, 23.338], [0.395, 1.396, 22.966], [0.398, 0.143, 21.383], [9.122, 3.219, 18.016], [9.15, 9.234, 21.869], [9.148, 0.106, 23.34], [0.394, 2.869, 21.58], [3.896, 6.644, 22.964], [5.244, 10.485, 15.706], [5.635, 4.212, 19.782], [5.645, 7.794, 23.392], [7.178, 5.528, 19.267], [5.641, 0.104, 23.325], [1.914, 8.184, 18.016], [7.403, 0.137, 21.382], [2.146, 3.982, 21.861], [9.154, 4.508, 19.698], [2.134, 4.028, 19.675], [2.293, 1.331, 18.963], [6.081, 1.631, 16.467], [3.845, 9.098, 17.963], [9.141, 3.98, 21.863], [7.382, 5.391, 21.382], [0.597, 5.518, 19.335], [3.921, 0.099, 19.257], [0.169, 1.844, 17.52], [5.638, 3.984, 21.865], [2.148, 2.547, 23.389], [2.406, 6.569, 19.139], [2.146, 7.797, 23.39], [0.345, 9.531, 17.63], [2.012, 9.427, 19.735], [5.447, 1.155, 18.521], [7.4, 8.115, 21.58], [9.214, 1.665, 19.577], [5.641, 5.352, 23.343], [9.123, 9.608, 19.592], [3.884, 0.135, 21.377], [7.665, 4.723, 17.57], [5.646, 9.226, 21.861], [5.638, 2.545, 23.389], [10.5, 7.26, 18.757], [3.897, 8.111, 21.572], [7.413, 9.744, 17.626], [3.89, 1.395, 22.958], [2.067, 2.885, 17.656], [3.893, 2.859, 21.564], [7.668, 0.764, 15.364], [7.395, 6.644, 22.966], [0.398, 8.115, 21.57], [0.4, 5.392, 21.377], [7.388, 2.865, 21.57], [0.33, 0.391, 19.16], [0.398, 6.648, 22.96], [2.147, 9.233, 21.863], [3.9, 5.388, 21.381], [5.916, 8.261, 17.924], [3.632, 1.972, 16.504], [7.687, 7.408, 18.991], [7.391, 1.398, 22.96], [9.151, 7.795, 23.392], [3.531, 4.316, 17.434], [5.351, 6.452, 18.55], [5.773, 3.349, 15.52], [10.327, 3.575, 13.67], [4.556, 5.694, 15.284], [6.981, 9.282, 15.057], [3.326, 0.514, 15.002], [8.351, 6.783, 12.507], [6.362, 9.749, 13.271], [1.692, 3.516, 15.68], [0.438, 4.457, 17.657], [3.546, 7.781, 13.902], [6.889, 5.453, 15.38], [9.976, 1.332, 15.119], [3.138, 1.356, 11.727], [3.731, 3.747, 15.127], [10.43, 6.941, 16.205], [1.032, 8.404, 14.099], [2.678, 4.699, 13.556], [7.176, 7.352, 13.88], [7.62, 1.955, 17.746], [3.705, 2.082, 13.856], [0.174, 4.764, 15.32], [2.684, 7.323, 16.358], [9.23, 3.586, 15.906]]}, "notes_on_the_results": {"known_limit": "Where our DFT code holds a lanthanide's 4f shell in the core, it uses pslibrary's PAW files with an added f projector. That projector was set by agreement with VASP, so a repeat in VASP isn't wholly independent. "}, "run_times": ["melt and quench of 2 cells with the learned potential PET-MAD, 64 runs (167 atoms): 2,151 to 5,577 s each on 4 vCPUs (AMD EPYC, Intel Xeon).", "r²SCAN relaxation in our DFT code, 128 runs (167 atoms): 138 to 775 s each on 16 vCPUs (AMD EPYC, Intel Xeon).", "HSE06 single point in our DFT code, 4 runs (167 atoms): 468 to 963 s each on 16 vCPUs (AMD EPYC, Intel Xeon)."]}